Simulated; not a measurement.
{"formula": "C10H11ClO2", "space_group": "P-1", "property": "Bader charges", "method": {"name": "r²SCAN+rVV10, with Bader's analysis of the density", "program": "our DFT code", "known_error": "In our tests on over 100 crystals, our DFT code's and VASP's mean charges of an element differed by 0.01 e in the median, and by about 0.3 e at most, in perchlorates, where our DFT code's match a calculation with all the electrons."}, "notes": ["Sites are numbered by element in the order of the structure's list, and are given only where an element's atoms differ by 0.05 e or more.", "A Bader charge is not an oxidation state: in a salt it's usually smaller, and in an alloy it also counts how the atoms share the space.", "Our own script averages the atoms' charges, and gives any maximum of the density on a bond between two like atoms of a non-metal or metalloid to those atoms.", "The remaining notes are on the crystal's structure and ground state.", "In a crystal of molecules, the gap in r²SCAN+rVV10 was typically 35 to 45% narrower than by G₀W₀ in our tests."], "values": {"mean_charges_e": {"C": 0.19, "H": 0.07, "O": -1.18, "Cl": -0.31}, "charges_of_unlike_sites_e": {"C1": -0.04, "C2": 0.51, "C3": -0.03, "C4": -0.01, "C5": -0.02, "C6": -0.07, "C7": -0.03, "C8": 0.48, "C9": 1.0, "C10": 0.11, "H1": 0.06, "H2": 0.06, "H3": 0.09, "H4": 0.06, "H5": 0.02, "H6": 0.09, "H7": 0.07, "H8": 0.08, "H9": 0.08, "H10": 0.07, "H11": 0.1, "O1": -1.16, "O2": -1.21}, "mean_basin_volumes_Å3": {"C": 9.3, "H": 6.0, "O": 15.2, "Cl": 30.6}}, "structure": {"cell": {"a": 7.472, "b": 7.736, "c": 8.67, "alpha": 109.2, "beta": 104.64, "gamma": 100.01}, "sites": [["C", "2i", 0.0007, 0.2263, 0.472], ["C", "2i", 0.0199, 0.7746, 0.8098], ["C", "2i", 0.0954, 0.8494, 0.7056], ["C", "2i", 0.1511, 0.3743, 0.265], ["C", "2i", 0.1711, 0.376, 0.5489], ["C", "2i", 0.2089, 0.3908, 0.8585], ["C", "2i", 0.2432, 0.4483, 0.4412], ["C", "2i", 0.2867, 0.9716, 0.0608], ["C", "2i", 0.2759, 0.466, 0.7375], ["C", "2i", 0.3598, 0.012, 0.2503], ["H", "2i", 0.0623, 0.8317, 0.4496], ["H", "2i", 0.1385, 0.4893, 0.9256], ["H", "2i", 0.2078, 0.4309, 0.183], ["H", "2i", 0.2277, 0.964, 0.76], ["H", "2i", 0.1084, 0.2487, 0.7965], ["H", "2i", 0.2521, 0.0404, 0.3122], ["H", "2i", 0.2773, 0.1055, 0.0462], ["H", "2i", 0.3355, 0.3933, 0.9566], ["H", "2i", 0.3737, 0.5656, 0.4996], ["H", "2i", 0.3835, 0.9124, -0.0034], ["H", "2i", 0.488, 0.1334, 0.3136], ["O", "2i", 0.1012, 0.8353, 0.9833], ["O", "2i", 0.4176, 0.6056, 0.7972], ["Cl", "2i", 0.4288, 0.813, 0.2874]], "relaxed_in": "r²SCAN+rVV10", "starting_structure": "a measured one from the Crystallography Open Database"}, "ground_state": {"method": "r²SCAN+rVV10", "program": "our DFT code", "energy_above_hull_meV_per_atom": 192, "magnetic_order": "none"}, "notes_on_the_results": {"notes": ["The remaining notes are on the crystal's structure and ground state.", "Its volume ends 10% smaller than in the measured structure from which it began. The calculation leaves out thermal and zero-point expansion."]}, "run_times": {"this_property": ["Our DFT code, r²SCAN+rVV10 single point with Bader charges (48 atoms, 100 k-points): 31 s on 16 vCPUs (AMD EPYC)."]}}